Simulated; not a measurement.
{"formula": "Hf5CN4", "space_group": "R-3m", "property": "surface energy and work function", "of": {"face": "(1 0 -1 1)", "termination": "half a plane of Hf, with N at 0.27 Å, Hf at 0.55 Å, N at 0.83 Å, Hf at 1.11 Å and C at 1.39 Å beneath it as cut"}, "method": {"name": "r²SCAN on a slab", "program": "dft", "known_error": "In our r²SCAN tests, work functions were 0.2 eV too low on average and up to 0.7 (37 faces of 16 crystals), and five elements' mean surface energies within 21% of measurement; compounds' are untested."}, "notes": ["The surface stress is rough: in our test on one face of a metal, it went from 0.8 to 1.9 N/m with the mesh and the thickness.", "The cut leaves half of one plane on each side, and a face that ends in a whole plane can have very different values.", "The cut breaks 40.2 Hf–Hf (3.18 to 3.25 Å), 26.0 Hf–N (2.26 to 2.32 Å) and 4.7 Hf–C (2.26 Å) bonds per nm², for the two new faces together.", "The slab is bare and stoichiometric. A learned potential (PET-OMat) chose its cut and starting positions, from which r²SCAN relaxed it. A reconstruction may have been missed, and no other thickness was tried.", "The values leave out spin–orbit coupling.", "The remaining notes are on the crystal's structure and ground state.", "Another structure of this formula, one from Alexandria in space group I4/m, lies 16 meV per atom below the crystal."], "structure": {"cell": {"a": 3.221, "c": 39.337}, "sites": [["Hf", "3a", 0, 0, 0], ["Hf", "6c", 0, 0, 0.1995], ["Hf", "6c", 0, 0, 0.3992], ["C", "3b", 0, 0, 0.5], ["N", "6c", 0, 0, 0.0984], ["N", "6c", 0, 0, 0.2999]], "relaxed_in": "r²SCAN", "starting_structure": "a calculated one, made by putting other elements into a structure from the Materials Project or the Crystallography Open Database and relaxing it with the learned potential PET-OMat", "slab": {"atoms": 80, "thickness_A": 11.1, "surface_cell": {"a": 3.22, "b": 26.29, "gamma": 90.0}}}, "values": {"surface_energy_J_per_m2": 2.56, "work_function_eV": 3.69, "tensile_surface_stress_averaged_over_directions_N_per_m": -0.6, "outer_atoms_move_out_from_slab_middle_A": {"Hf": -0.23}}, "ground_state": {"method": "r²SCAN", "program": "dft", "energy_above_hull_meV_per_atom": 28, "magnetic_order": "none"}, "notes_on_the_results": {"notes": ["Another cut of this face gives 2.59 J/m², as the mean of its two sides."]}, "run_times": {"this_property": ["The learned potential PET-OMat, first guess at the structure, which DFT may not use (10 atoms): 9 s on 4 vCPUs (AMD EPYC).", "The learned potential PET-OMat, screening and relaxations of candidate slabs, 3 runs (at most 112 atoms): from 36 s (1 face) to 2.2 min (14 faces) on 16 vCPUs (AMD EPYC), summing to 4.6 min.", "r²SCAN relaxation in a fixed cell, 5 runs (cell with vacuum): from 11 s (10 atoms, 144 k-points, 5 steps) to 3.2 min (80 atoms, 24 k-points, 7 steps) on 16 vCPUs (AMD EPYC), summing to 7.5 min.", "r²SCAN single point, 9 runs: from 17 s (10 atoms, 1,445 k-points) to 2.5 min (80 atoms, 51 k-points, cell with vacuum) on 16 vCPUs (AMD EPYC), summing to 12 min.", "r²SCAN single point (10 atoms, 289 k-points, cell with vacuum): 25 s on 4 vCPUs (AMD EPYC).", "Together these used 6.5 vCPU-hours.", "These runs were for 5 cuts of its faces together."]}}